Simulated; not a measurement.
{"formula": "BaRh2SnAs", "space_group": "I4mm", "property": "Bader charges", "method": {"name": "r²SCAN, with Bader's analysis of the density", "program": "our DFT code", "known_error": "In our tests on over 100 crystals, our DFT code's and VASP's mean charges of an element differed by 0.01 e in the median, and by about 0.3 e at most, in perchlorates, where our DFT code's match a calculation with all the electrons."}, "notes": ["A Bader charge is not an oxidation state: in a salt it's usually smaller, and in an alloy it also counts how the atoms share the space.", "Our own script averages the atoms' charges, and gives any maximum of the density on a bond between two like atoms of a non-metal or metalloid to those atoms.", "Electrons between the atoms, as in an electride, count as an atom's unless the density has a maximum there.", "The values leave out spin–orbit coupling."], "values": {"mean_charges_e": {"Ba": 1.3, "Rh": -0.45, "Sn": -0.01, "As": -0.38}, "mean_basin_volumes_Å3": {"Ba": 27.6, "Rh": 19.9, "Sn": 27.8, "As": 21.8}}, "structure": {"cell": {"a": 4.166, "c": 13.497}, "sites": [["Ba", "2a", 0, 0, 0], ["Rh", "4b", 0, 0.5, 0.2235], ["Sn", "2a", 0, 0, 0.3416], ["As", "2a", 0, 0, 0.6332]], "relaxed_in": "r²SCAN", "starting_structure": "a calculated one from the Open Quantum Materials Database"}, "ground_state": {"method": "r²SCAN", "program": "our DFT code", "energy_above_hull_meV_per_atom": 0, "magnetic_order": "none"}, "run_times": {"this_property": ["Our DFT code, r²SCAN single point with Bader charges (5 atoms, 800 k-points): 25 s on 4 vCPUs (AMD EPYC)."]}}